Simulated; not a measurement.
{"formula": "MnPF", "space_group": "P-1", "property": "orbital make-up of the electronic states", "method": {"name": "r²SCAN, with Löwdin's projections of the states", "program": "our DFT code", "known_error": "In our tests on 61 crystals, our DFT code and VASP agreed within 0.05 eV on a centre and 1 point on a share nine times in ten, but another choice of orbitals often changes a share by 10 to 60% of itself, and typically moves a centre by 0.1 eV, or by 0.3 for an early metal's d and 0.7 for a metal's p."}, "notes": ["Our DFT code projects the states on free atoms' orbitals, made orthogonal by Löwdin's method, and our own script averages over energy, so counts and shares are approximate.", "A shell's centre is the mean energy of the middle 80% of its filled states, over all its element's atoms, and its marks are the means around their 10% and 90% points. Its count includes its share of the bonds, so a formally empty shell has one too.", "What a shell has below the lowest energy that is counted, as in the 2s bands of N, O and F, is left out, so its count can be short.", "Energies are from the valence-band top, and states are counted down to −12 eV. A shell may have gaps between its marks, so its centre is a mean and needn't be a level. Weight in a distant band can pull a mark far out, and the centre too.", "The shares of the highest filled and the lowest empty state are means over any states that are degenerate with them. Those within 0.3 eV can differ, since a flatter band nearby can outweigh that state.", "The rest of the states lies in shells that aren't named, such as most elements' outer s, or in no orbital, as between the atoms. Most metals' empty p shells aren't projected on, so their neighbours' counts and shares take in part of that weight.", "The remaining notes are on the crystal's structure and ground state.", "r²SCAN can choose the wrong magnetic order, or give one to a crystal that really has none."], "caution": "The crystal's structure or ground state is in some doubt; see the notes after the results.", "structure": {"cell": {"a": 3.79, "b": 4.452, "c": 6.075, "alpha": 101.01, "beta": 99.12, "gamma": 103.18}, "sites": [["Mn", "2i", 0.1751, 0.4382, 0.257], ["P", "2i", 0.2696, 0.9274, 0.0821], ["F", "2i", 0.2434, 0.3949, 0.6047]], "relaxed_in": "r²SCAN", "starting_structure": "a calculated one from the Alexandria database"}, "values": {"filled_shells": {"Mn 3d": {"electrons_per_atom": 5.3, "centre_eV": -2.92, "lower_mark_eV": -5.6, "upper_mark_eV": -1.3}, "P 3p": {"electrons_per_atom": 3.6, "centre_eV": -3.68, "lower_mark_eV": -7.1, "upper_mark_eV": -0.9}, "F 2p": {"electrons_per_atom": 5.7, "centre_eV": -6.27, "lower_mark_eV": -7.5, "upper_mark_eV": -4.1}}, "shares_within_0.3_eV_of_the_valence_band_top_percent": {"P 3p": 53, "Mn 3d": 37, "F 2p": 3, "the rest": 7}, "shares_within_0.3_eV_of_the_conduction_band_bottom_percent": {"P 3p": 39, "Mn 3d": 38, "F 2p": 3, "the rest": 20}, "shares_of_the_highest_filled_state_percent": {"P 3p": 54, "Mn 3d": 37, "F 2p": 3, "the rest": 6}, "shares_of_the_lowest_empty_state_percent": {"Mn 3d": 40, "P 3p": 37, "F 2p": 4, "the rest": 19}}, "ground_state": {"method": "r²SCAN", "program": "our DFT code", "energy_above_hull_meV_per_atom": 202, "magnetic_order": "antiferromagnetic"}, "notes_on_the_results": {"notes": ["The remaining notes are on the crystal's structure and ground state.", "Without a U, the gap in r²SCAN of a compound with moments on an open d shell can be several times too narrow."]}, "run_times": {"this_property": ["Our DFT code, r²SCAN single point with density of states (6 atoms, 280 k-points, 1,950-point k-mesh for the density of states, spin-polarised): 76 s on 16 vCPUs (AMD EPYC)."]}}